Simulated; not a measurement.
{"formula": "BaGe2O5", "space_group": "Cmce", "property": "point defect", "of": {"defect": "interstitial Ba"}, "method": {"name": "r²SCAN supercell at one k-point, searched from several starting structures in PBEsol, relaxed in VASP, given its energies by single points in our DFT code, corrected for its size, and set against HSE06's band edges", "program": "VASP 6.6.1 for the supercells' structures, with our DFT code for their energies, our DFT code for the band edges and the permittivity, and pydefect 0.10.1 for the correction", "known_error": "This sort of defect wasn't checked systematically, but donors' levels deeper than 0.1 eV were 0.4 eV from measured ones on average, and anion vacancies' 0.6 eV; formation energies were 0.5 eV off for Schottky and Frenkel pairs, nearly all in halides, and a like calculation of neutral oxygen vacancies was 0.8 eV off. All those tests but the oxygen vacancies' had VASP's energies for the supercells, and not our DFT code's. The cells weren't relaxed again in our DFT code, which would usually change the energies only slightly. A capture's relaxation and emission peak are more sensitive to that."}, "notes": ["Charges from +2 to 0 were calculated, in a supercell of 96 atoms whose images lie 9.7 Å apart. There, at one mean-value k-point, away from Γ, VASP relaxed seven defect structures with PBEsol, and then, with r²SCAN, the best at each charge that the defect held. A relaxation stops, often at its first step in the second functional, once it is predicted to gain under 4 meV more in the first or 8 meV in the second, and that gain is counted. One that runs out of steps may have up to 50 meV left. The size correction (after Kumagai and Oba) uses a static permittivity of 11.1 to 14.9 by axis.", "O₂ is taken as no richer than at 1000 K and 1 bar, and all else is at 0 K.", "Only its likeliest places were calculated, so a lower one may have been missed. Only the nearest neighbours are listed, so longer bonds may be left out. HSE06 often makes so wide a gap too narrow, by a few tenths of an eV or, in the widest, by over 2 eV, so levels may lie further from one edge or both than is given, and one just inside the true gap may be missed. The edges' error also passes into the formation energies of charged states, and of those with a shallow or localised carrier.", "The remaining notes are on the crystal's structure and ground state.", "The measured crystal that matches it was made under high pressure, and may be only metastable at normal pressure.", "The gap in r²SCAN is typically 20 to 30% too narrow, by our tests."], "caution": "Some of these results are doubtful; see the notes after them.", "structure": {"cell": {"a": 5.546, "b": 9.874, "c": 14.359}, "sites": [["Ba", "8f", 0, 0.1629, 0.0806], ["Ge", "8f", 0, -0.0041, 0.359], ["Ge", "8f", 0, 0.1721, 0.8176], ["O", "8e", 0.25, 0.2536, 0.25], ["O", "8f", 0, -0.0055, 0.2386], ["O", "8f", 0, 0.1676, 0.3989], ["O", "16g", 0.2437, 0.0903, 0.9063]], "relaxed_in": "r²SCAN", "starting_structure": "a measured one from the Crystallography Open Database"}, "values": {"host_band_gap_eV": 3.91, "stable_charges": null, "transition_levels": [{"charges": "+2/+1", "above_valence_band_eV": 2.33, "below_conduction_band_eV": 1.58}, {"charges": "+1/0", "above_valence_band_eV": 2.81, "below_conduction_band_eV": 1.1}], "formation_energy_with_fermi_level_at_valence_band_top_eV": {"+2": 2.48, "+1": 4.8, "0": 7.61}, "formation_energy_with_fermi_level_in_mid_gap_eV": 6.38, "growth_for_these_energies": {"favours_the_defect": "most", "chemical_potentials_from_elements_at_0_K_eV": {"Ba": -4.08}, "in_equilibrium_with": ["the phases into which the crystal would decompose, in its place", "elemental Ge", "solid BaGeO₃ from OQMD"]}, "opposite_growth": {"chemical_potentials_from_elements_at_0_K_eV": {"Ba": -5.79}, "in_equilibrium_with": ["the phases into which the crystal would decompose, in its place", "O₂ gas at 1000 K and 1 bar", "solid BaGe₄O₉ from the Materials Project"], "adds_to_formation_energy_eV": 1.71}, "unpaired_electrons": {"+2": 0, "+1": 1, "0": 0}, "capture_of_a_carrier": {"charge_before": 1, "captures": "hole", "zero_phonon_line_eV": 2.33, "relaxation_energy_eV": 0.62, "mean_phonon_energy_meV": null, "huang_rhys_factor": null, "classical_barrier_to_nonradiative_capture_eV": null, "emission_peak_if_radiative_eV": 1.71, "emission_width_at_300_K_eV": 0.59}}, "ground_state": {"method": "r²SCAN", "program": "our DFT code", "energy_above_hull_meV_per_atom": 29, "magnetic_order": "none"}, "notes_on_the_results": {"notes": ["Aligned by the mean electrostatic potential, HSE06's valence-band top lies 0.86 eV below r²SCAN's, and its conduction-band bottom 0.31 eV above r²SCAN's, whose gap is 2.74 eV with the supercell's settings. Unless it is said below, a deep level stays put while those edges move, so its depth changes by that edge's shift.", "The formation energies and levels are from single points in our DFT code with r²SCAN, at the same k-point, on the structures that VASP relaxed: the perfect cell's and the defect's at charges of +2, +1 and 0. The elements' energies are our DFT code's too, as the chemical potentials are. The structures, the spins, the orbitals that decide which states count and the relaxation that follows a capture are VASP's. So are r²SCAN's own gap and band edges above, and the energy by which the perfect crystal traps a carrier, which therefore compares only roughly with the energies here.", "At a charge of +2, it has 3 O at 2.23 to 2.43 Å, and one O atom has moved 1.1 Å away from it. At a charge of +1, with one unpaired electron and 52% of the atoms' spin on one Ge and one O, it has 6 O at 2.26 to 2.72 Å, and one Ge atom has moved 1.8 Å away from it. At a charge of 0, it has 6 O at 2.29 to 2.75 Å, and one Ge atom has moved 1.9 Å away from it.", "These energies put the crystal 29 meV per atom above its competing phases of other formulas, which is within the functional's error, so it is taken as level with them, which narrows the chemical potentials' range or fixes them. From its element at 0 K, whatever else that would form, it costs 4.08 eV less.", "At a charge of +1 the defect can capture a hole from the valence-band top, which frees 2.33 eV. The atoms then rearrange, by 48.1 amu^½ Å in mass-weighted distance, and give 0.62 eV to phonons, so the emission peaks at 1.71 eV. Of that relaxation, 0.20 eV is the correction for the cell's size, mostly for the ions' polarisation beyond it. The motion and its forces are only those within the cell. An atom moves by 1.5 Å or more, so that distance is too long if a like site lies nearer. By the forces that set off that motion, the phonons' mean energy is 95 meV, and so the Huang–Rhys factor is 6.4. That makes the band 0.57 eV wide at half its height in the cold, and 0.59 eV at 300 K. The two states' parabolas cross 1.2 eV up, which is the classical barrier to capture without light. Any error in HSE06's gap passes into these energies. One pair of parabolas doesn't describe so long a move, so the phonons' energy, the Huang–Rhys factor and the barrier can't be trusted. The hole is taken from its band's edge, though by this method it first traps itself in this crystal, by 0.73 eV, which would lower the zero-phonon line by as much. In our tests in GaN, this method's emission peaks were 0.15 to 0.9 eV too low.", "No run was made at a negative charge, since the search stops where PBEsol shows no level of the defect's own for more electrons, so such a state isn't ruled out.", "A separate search, for the crystal's doping limits, found this defect lower, with a formation energy at the valence-band top of 1.85 eV at a charge of +3 (for a charged state, that is VASP's energy plus the two codes' difference in this study). So which charges are stable isn't settled, nor is any level or energy that this undercuts.", "These numbers aren't settled, and are only for information. The charges that came out stable are +2, +1 and 0."]}, "run_times": {"this_property": ["Our DFT code, r²SCAN single point, 5 runs: from 18 s (32 atoms, 32 k-points) to 75 s (97 atoms, 1 k-point, spin-polarised, charged cell) on 4 vCPUs, summing to 3.2 min.", "Our DFT code, HSE06 single point (32 atoms, 32 k-points): 2.7 min on 16 vCPUs (AMD EPYC).", "Our DFT code, r²SCAN single point with band energies (32 atoms, 54 k-points, bands at 4 k-points): 33 s on 4 vCPUs (AMD EPYC).", "Our DFT code, r²SCAN DFPT Γ-point phonons, permittivity and Born charges with their ground state (32 atoms, 50 k-points, further k-points of its own for the field's response): 3.4 min on 16 vCPUs (AMD EPYC).", "pydefect, finite-size charge corrections, 9 runs: 2 to 3 s each on 4 vCPUs (AMD EPYC), summing to 21 s.", "Its runs, timed or not, include those on the perfect crystal, and any on an element, but not those behind its hull of competing phases."]}}